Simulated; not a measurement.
{"formula": "Pd7GaAs2", "space_group": "I4/mmm", "property": "relaxed structure and formation energy", "method": {"name": "r²SCAN", "program": "dft", "known_error": "On compounds other than oxides and halides in our tests, it missed measured formation enthalpies by 0.06 eV per atom and volumes by 1.6% on average. Its competing phases and elements may have used any of our builds. Put on one zero, their energies agreed within 0.13 meV per atom in nine of ten, but about one magnetic run in fifty ended in another state."}, "notes": ["A learned potential took the relaxation's first steps, and DFT finished it. No distortion of lower symmetry was looked for, except any that an order of spins or orbitals brings, so the crystal may be unstable against one.", "The hull is built from a list of measured and predicted phases of these elements, in the same method. Most of those were relaxed by a learned potential and then loosely by DFT, which in a few left the potential's cell as it was.", "In our tests the cohesive energies of 22 transition metals missed by 0.4 eV per atom on average, and a compound carries its elements' errors in proportion.", "The states at the Fermi level are averaged over about 0.1 eV.", "A label such as Pd1 counts that element's sites, in the structure's order.", "Our list of phases has no other structure of this formula, so none was compared."], "values": {"formation_energy_eV_per_atom": -0.436, "energy_above_hull_meV_per_atom": 31, "cohesive_energy_eV_per_atom": 4.16, "band_gap_eV": 0.0, "states_at_fermi_level_per_eV_per_atom": 0.29, "unenhanced_sommerfeld_coefficient_mJ_per_K2_per_mol_of_atoms": 0.69, "density_g_per_cm3": 10.09, "volume_Å3_per_atom": 15.87, "magnetic_order": "none", "dimensions_of_bonding": 3, "is_polar": false, "nearest_neighbours_Å": {"Pd–As": 2.49, "Pd–Ga": 2.76, "Pd–Pd": 2.76}, "neighbours": {"Pd1": "8 Pd at 2.76 Å and 4 Ga at 2.80 Å [cuboctahedron]", "Pd2": "4 As at 2.56 Å and 6 Pd (4 at 2.80 and 2 at 3.13 Å) [PdAs₄ tetrahedron, angles 102 to 114°]", "Pd3": "2 As at 2.49 Å (105° apart), 7 Pd (2 at 2.76, 4 at 2.80 and 1 at 3.13 Å) and 2 Ga at 2.76 Å", "Ga": "12 Pd (8 at 2.76 and 4 at 2.80 Å) [cuboctahedron]", "As": "8 Pd (4 at 2.49 and 4 at 2.56 Å) [AsPd₈ cube]"}, "shortest_distances_of_other_pairs_Å": {"Ga–Ga": 3.97}, "lowest_mixture_of_other_formulas": [{"formula": "Pd5As2", "space_group": "P6_3", "share_of_atoms": 0.35, "formation_energy_eV_per_atom": -0.376, "structure_is_by_analogy": true}, {"formula": "Pd5GaAs", "space_group": "P4/mmm", "share_of_atoms": 0.35, "formation_energy_eV_per_atom": -0.504, "structure_is_from": "the Materials Project"}, {"formula": "Pd4GaAs", "space_group": "Pnma", "share_of_atoms": 0.3, "formation_energy_eV_per_atom": -0.532, "structure_is_by_analogy": true}], "energy_above_that_mixture_meV_per_atom": 31}, "structure": {"cell": {"a": 3.966, "c": 20.183}, "sites": [["Pd", "2a", 0, 0, 0], ["Pd", "4d", 0, 0.5, 0.25], ["Pd", "8g", 0, 0.5, 0.0949], ["Ga", "2b", 0, 0, 0.5], ["As", "4e", 0, 0, 0.1698]], "relaxed_in": "r²SCAN", "before_relaxation": {"source": "a calculated one from the Alexandria database", "space_group": "I4/mmm", "cell": {"a": 3.998, "c": 20.399}, "sites": [["Pd", "2a", 0, 0, 0], ["Pd", "4d", 0, 0.5, 0.25], ["Pd", "8g", 0, 0.5, 0.0955], ["Ga", "2b", 0, 0, 0.5], ["As", "4e", 0, 0, 0.1699]]}}, "notes_on_the_results": {"notes": ["Through its 4 As, Pd2 shares edges with 6 Pd, and corners with 16 Pd (Pd–As–Pd 102 to 178°). Through its 2 As, Pd3 shares an edge with 1 Pd, and corners with 12 Pd (Pd–As–Pd 68 to 178°). That count leaves out Ga.", "The formation energy is relative to fcc Pd (ferromagnetic in r²SCAN, unlike the real metal; the moments lower that metal by about 10 meV per Pd atom), α-Ga and black As (not its usual form).", "The relaxed crystal is itself among the listed phases, one from Alexandria.", "No lower state came from starting with parallel or opposed spins."]}, "run_times": {"relaxation_and_ground_state": ["The learned potential PET-MAD, first guess at the structure, which DFT may not use (10 atoms): 10 s on 4 vCPUs (AMD EPYC).", "r²SCAN single point, 9 runs: from 8 s (10 atoms, 243 k-points, light settings) to 31 s (20 atoms, 100 k-points, spin-polarised, light settings) on 4 vCPUs (AMD EPYC), summing to 2.2 min.", "r²SCAN single point, 2 runs (20 atoms, 100 k-points, spin-polarised, light settings): 15 to 16 s each on 16 vCPUs (AMD EPYC).", "r²SCAN relaxation (10 atoms, 256 k-points, 5 steps): 10 s on 16 vCPUs (AMD EPYC).", "r²SCAN single point with band energies (10 atoms, 288 k-points, bands at 157 k-points): 12 s on 16 vCPUs (AMD EPYC).", "Together these used 24 vCPU-minutes."]}}